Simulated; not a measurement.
{"material": "TiPt₈ on AlN(0001)", "family": "contacts to nitride semiconductors", "design": {"semiconductor": "AlN", "face": "(0001)", "contact": "TiPt8"}, "name": "TiPt₈ on AlN(0001)", "semiconductor": "AlN", "semiconductor_face": "(0001)", "contact": "TiPt8", "contact_structure": "relaxed from COD 1522696", "contact_space_group": "I4/mmm", "spin": "none, so any magnetic order is left out", "terminating_element": null, "segregated_element": null, "method": "Periodic cells of alternating semiconductor and contact, each with two interfaces and its own orientation of the contact, which takes the strain. The learned potential PET-MAD chose each cell's endings and arrangement. Our DFT code then relaxed all but the semiconductor's middle in r²SCAN (PAW, 480 eV). A barrier joins r²SCAN's Fermi level to the bulk's HSE06 band edges through the electrostatic potential in that middle, with spin–orbit coupling in the valence edge. It is the named face's, and the interface energy is the mean of that face's and the opposite one's. The interface energy is against the bulk semiconductor and the strained contact, whose strain energy is the learned potential's, at the chemical potentials given, which are in the middle of any range that is left free, and against the pure element for any added atoms. That with no reservoir has each cell at the potentials that favour it least, of those that the two crystals allow. A relaxation has settled once its forces are under 0.12 eV/Å and the next step promises under 0.03 eV, or once they are under 0.35 eV/Å and two steps have gained under 0.03 eV.", "check_against_measurements": {"summary": "This method failed its comparison with measurements on such contacts. Against published electron barriers of 13 contacts on GaN and AlN, it was 1.16 eV off (root mean square), though studies of n-type and p-type layers differ by more than that among themselves. Within one study, the difference between two contacts was 1.00 eV off, which is worse than the 0.42 eV of predicting none. AlGaN₂, BN, most compounds and interface energies are unchecked. That comparison came before the search was made to favour stoichiometric faces, and a rerun of most of its cases was still worse than predicting none. The calculated gaps of GaN and AlN are 3.15 and 5.61 eV, against a measured 3.43 (Liu et al., MRS Proceedings) and 6.02 (Physical Review B 82, 075208, 2010). So these values are this method's, and aren't known to be a real contact's.", "properties": {}}, "notes": ["on this polar face the barrier is rough, as the potential's slope in the semiconductor's middle is followed in a straight line to the face", "every interface is clean and at 0 K; the search lets the outer 3 to 4 Å of each crystal mix, which for a reactive metal can take up most or all of the contact, as that may be only 11 Å thick", "the search is short and can miss the lowest arrangement, and the barriers have no image lowering or band bending", "the k-mesh is shifted to leave out the zone's centre, so states at a band's very edge aren't sampled; a negative barrier means that the Fermi level lies in the band, and its size is rough", "VASP supplied the band edges' small steps from the k-mesh to the true extrema, and the spin–orbit shift", "in choosing the cells, any more or less N than a stoichiometric face has was priced at whichever end of the semiconductor's range of chemical potentials favours it least", "the search could add or remove outer atoms, so the element that meets the contact needn't be the one that usually ends this face"], "electron_barrier_eV": 3.12, "hole_barrier_eV": 2.49, "hse06_band_gap_eV": 5.61, "interface_energy_J_per_m2": 1.79, "interface_energy_with_no_reservoir_J_per_m2": 2.34, "values_are": "means over the cells", "cells_without_a_result": 0, "barrier_standard_error_eV": 0.27, "barrier_standard_error_is": "from these cells' scatter", "chemical_potentials_against_the_elements_eV": {"Al": -1.63, "N": -1.63, "Ti": -2.2, "Pt": -0.28}, "cells": [{"contact_face": "(110)", "contact_strains_percent": [1.3, -4.8], "area_angstrom2": 66.8, "formula": "Al72N72Pt61Ti10", "electron_barrier_eV": 3.39, "hole_barrier_eV": 2.21, "interface_energy_J_per_m2": 1.53, "rough_electron_barrier_at_the_opposite_face_eV": 2.81, "k_mesh": [4, 4, 1], "largest_force_eV_per_angstrom": 0.107, "relaxation_settled": true, "thickest_mixed_layer_angstrom": 0.0, "contact_atoms": 71, "contact_atoms_over_3.6_angstrom_from_the_semiconductors": 54, "structure_from_the_learned_potential": {"lattice_angstrom": [[-6.212, 0.0, 0.0], [3.106, -10.759, 0.0], [-1.286, -0.737, 38.95]], "species": ["Pt", "Pt", "Pt", "Pt", "Pt", "Pt", "Pt", "Pt", "Pt", "Ti", "Ti", "Pt", "Pt", "Ti", "Ti", "Pt", "Pt", "N", "N", "N", "N", "N", "N", "N", "N", "Al", "Al", "Al", "Al", "Al", "Al", "Al", "Al", "N", "N", "N", "N", "N", "N", "N", "N", "Al", "Al", "Al", "Al", "Al", "Al", "Al", "Al", "N", "N", "N", "N", "N", "N", "N", "N", "Al", "Al", "Al", "Al", "Al", "Al", "Al", "Al", "N", "N", "N", "N", "N", "N", "N", "N", "Al", "Al", "Al", "Al", "Al", "Al", "Al", "Al", "N", "N", "N", "N", "N", "N", "N", "N", "Al", "Al", "Al", "Al", "Al", "Al", "Al", "Al", "N", "N", "N", "N", "N", "N", "N", "N", "Al", "Al", "Al", "Al", "Al", "Al", "Al", "Al", "N", "N", "N", "N", "N", "N", "N", "N", "Al", "Al", "Al", "Al", "Al", "Al", "Al", "Al", "N", "N", "N", "N", "N", "N", "N", "N", "Al", "Al", "Al", "Al", "Al", "Al", "Al", "Al", "N", "N", "N", "N", "N", "N", "N", "N", "Al", "Al", "Al", "Al", "Al", "Al", "Al", "Al", "Pt", "Pt", "Pt", "Pt", "Pt", "Pt", "Pt", "Pt", "Pt", "Ti", "Ti", "Ti", "Pt", "Pt", "Pt", "Pt", "Pt", "Pt", "Pt", "Pt", "Pt", "Pt", "Pt", "Pt", "Pt", "Pt", "Pt", "Pt", "Pt", "Pt", "Pt", "Pt", "Pt", "Pt", "Pt", "Pt", "Ti", "Ti", "Ti", "Pt", "Pt", "Pt", "Pt", "Pt", "Pt", "Pt", "Pt", "Pt", "Pt", "Pt", "Pt", "Pt", "Pt", "Pt"], "cartesian_positions_angstrom": [[-0.318, -3.35, -14.359], [0.705, -6.923, -14.355], [-2.828, -2.203, -14.28], [-3.072, -8.131, -14.293], [1.811, -10.542, -14.229], [-1.733, -5.754, -14.231], [-0.663, -9.422, -14.181], [-4.106, -4.557, -14.136], [-5.145, -0.984, -13.849], [-2.867, -0.383, -12.341], [-4.934, -2.942, -12.281], [1.319, -8.504, -12.254], [0.17, -5.225, -12.241], [-3.445, -6.133, -12.252], [-2.825, -9.964, -12.239], [-1.44, -7.745, -12.192], [-1.47, -2.623, -12.114], [-3.155, -5.43, -10.361], [-3.095, -0.04, -10.356], [-3.064, -10.69, -10.342], [-4.659, -2.693, -10.324], [1.557, -8.085, -10.163], [-0.011, -5.372, -10.138], [-1.553, -8.077, -10.112], [-1.548, -2.689, -10.07], [-3.11, -3.626, -9.715], [-4.651, -0.901, -9.709], [0.003, -8.991, -9.692], [-1.51, -0.881, -9.69], [-1.572, -6.268, -9.682], [1.515, -6.288, -9.626], [0.002, -3.592, -9.63], [-3.111, -8.942, -9.58], [-4.654, -0.9, -7.815], [-3.121, -3.604, -7.801], [-1.541, -0.871, -7.79], [-0.001, -8.984, -7.776], [-1.566, -6.263, -7.768], [1.55, -6.285, -7.747], [0.014, -3.581, -7.747], [-3.106, -8.973, -7.722], [-1.56, -2.687, -7.205], [0.003, -10.762, -7.176], [-1.544, -8.062, -7.172], [-4.65, -2.692, -7.172], [-0.008, -5.377, -7.163], [-3.112, -5.381, -7.157], [-6.201, -0.008, -7.157], [1.541, -8.079, -7.152], [-1.549, -8.068, -5.276], [-3.109, -5.379, -5.268], [-4.654, -2.686, -5.279], [1.549, -8.074, -5.265], [-0.003, -5.38, -5.27], [-1.559, -2.688, -5.297], [-3.107, -0.005, -5.281], [0.006, -0.008, -5.271], [-3.103, -8.966, -4.679], [1.55, -6.277, -4.674], [-0.003, -3.583, -4.686], [-0.003, -8.969, -4.674], [-1.554, -6.276, -4.675], [-3.104, -3.585, -4.677], [-4.655, -0.9, -4.671], [-1.553, -0.902, -4.68], [-3.106, -8.966, -2.781], [1.553, -6.276, -2.781], [0.0, -3.586, -2.781], [0.0, -8.966, -2.781], [-1.553, -6.276, -2.781], [-3.106, -3.586, -2.781], [-4.659, -0.897, -2.781], [-1.553, -0.897, -2.781], [-1.553, -8.069, -2.193], [-3.106, -5.38, -2.193], [-4.659, -2.69, -2.193], [1.553, -8.069, -2.193], [0.0, -5.38, -2.193], [-1.553, -2.69, -2.193], [-3.106, 0.0, -2.193], [0.0, 0.0, -2.193], [-1.553, -8.069, -0.294], [-3.106, -5.38, -0.294], [-4.659, -2.69, -0.294], [1.553, -8.069, -0.294], [0.0, -5.38, -0.294], [-1.553, -2.69, -0.294], [-3.106, 0.0, -0.294], [0.0, 0.0, -0.294], [-3.106, -8.966, 0.294], [1.553, -6.276, 0.294], [0.0, -3.586, 0.294], [0.0, -8.966, 0.294], [-1.553, -6.276, 0.294], [-3.106, -3.586, 0.294], [-4.659, -0.897, 0.294], [-1.553, -0.897, 0.294], [-3.106, -8.966, 2.193], [1.553, -6.276, 2.193], [0.0, -3.586, 2.193], [0.0, -8.966, 2.193], [-1.553, -6.276, 2.193], [-3.106, -3.586, 2.193], [-4.659, -0.897, 2.193], [-1.553, -0.897, 2.193], [-1.553, -8.069, 2.781], [-3.106, -5.38, 2.781], [-4.659, -2.69, 2.781], [1.553, -8.069, 2.781], [0.0, -5.38, 2.781], [-1.553, -2.69, 2.781], [-3.106, 0.0, 2.781], [0.0, 0.0, 2.781], [-1.551, -8.07, 4.683], [-3.104, -5.38, 4.685], [-4.661, -2.689, 4.681], [1.554, -8.07, 4.684], [0.003, -5.38, 4.682], [-1.554, -2.69, 4.685], [-3.109, 0.001, 4.682], [-0.002, -0.0, 4.685], [-3.104, -8.965, 5.271], [1.554, -6.277, 5.272], [0.0, -3.587, 5.269], [0.001, -8.967, 5.273], [-1.549, -6.276, 5.268], [-3.11, -3.585, 5.269], [-4.66, -0.897, 5.272], [-1.558, -0.894, 5.271], [-1.543, -6.275, 7.171], [-0.001, -3.585, 7.172], [-3.116, -3.584, 7.173], [-3.1, -8.963, 7.174], [-1.563, -0.89, 7.174], [1.557, -6.277, 7.178], [-4.663, -0.898, 7.177], [0.004, -8.968, 7.179], [-1.557, -2.688, 7.742], [-3.095, -5.38, 7.746], [-0.004, 0.001, 7.753], [1.558, -8.072, 7.76], [-1.546, -8.066, 7.761], [0.006, -5.376, 7.763], [-4.668, -2.686, 7.771], [-0.012, -10.758, 7.774], [-1.57, -2.686, 9.644], [-0.023, -0.002, 9.658], [-3.081, -5.374, 9.657], [-1.544, -8.066, 9.674], [1.567, -8.067, 9.677], [0.014, -5.379, 9.686], [-4.686, -2.689, 9.699], [-0.032, -10.752, 9.705], [-1.562, -0.906, 10.271], [-3.103, -3.594, 10.27], [1.596, -6.28, 10.279], [-3.079, -8.977, 10.296], [-1.533, -6.276, 10.328], [0.012, -8.952, 10.334], [-0.041, -3.583, 10.34], [-4.706, -0.89, 10.362], [-0.148, -1.727, 12.513], [-1.556, -4.128, 12.526], [-2.948, -6.511, 12.557], [1.868, -8.942, 12.554], [-1.889, -10.095, 12.569], [-0.552, -7.711, 12.57], [0.839, -5.348, 12.568], [-2.605, -0.558, 12.586], [-3.952, -2.935, 12.597], [2.382, -10.677, 14.491], [1.308, -7.116, 14.519], [0.306, -3.499, 14.546], [-2.031, -2.302, 14.561], [-2.532, -8.306, 14.573], [-3.57, -4.746, 14.573], [-1.014, -5.861, 14.577], [0.017, -9.475, 14.584], [-4.593, -1.153, 14.594], [1.844, -8.895, 16.501], [-0.226, -1.712, 16.504], [0.804, -5.305, 16.507], [-2.624, -0.516, 16.573], [-1.593, -4.086, 16.572], [-0.556, -7.679, 16.572], [-1.97, -10.093, 16.576], [-4.043, -2.931, 16.58], [-3.01, -6.508, 16.573], [-0.04, -9.483, 18.611], [-2.116, -2.299, 18.619], [-1.083, -5.887, 18.616], [-4.555, -1.128, 18.619], [-3.527, -4.712, 18.613], [-2.487, -8.306, 18.612], [2.361, -10.684, 18.669], [0.283, -3.505, 18.667], [1.32, -7.1, 18.663], [-0.226, -1.714, 20.628], [0.795, -5.294, 20.609], [1.847, -8.903, 20.627], [-2.561, -0.497, 20.633], [-1.551, -4.07, 20.621], [-0.51, -7.678, 20.607], [-2.007, -10.115, 20.618], [-4.099, -2.935, 20.623], [-3.064, -6.523, 20.596], [2.394, -10.713, 22.607], [0.283, -3.481, 22.605], [1.317, -7.08, 22.555], [-2.124, -2.297, 22.64], [-1.095, -5.89, 22.579], [-0.04, -9.482, 22.62], [-4.538, -1.12, 22.627], [-3.533, -4.729, 22.603], [-2.488, -8.307, 22.596]]}, "structure_relaxed_in_r2scan": {"lattice_angstrom": [[-6.212, 0.0, 0.0], [3.106, -10.759, 0.0], [-1.277, -0.762, 38.951]], "species": ["Pt", "Pt", "Pt", "Pt", "Pt", "Pt", "Pt", "Pt", "Pt", "Ti", "Ti", "Pt", "Pt", "Ti", "Ti", "Pt", "Pt", "N", "N", "N", "N", "N", "N", "N", "N", "Al", "Al", "Al", "Al", "Al", "Al", "Al", "Al", "N", "N", "N", "N", "N", "N", "N", "N", "Al", "Al", "Al", "Al", "Al", "Al", "Al", "Al", "N", "N", "N", "N", "N", "N", "N", "N", "Al", "Al", "Al", "Al", "Al", "Al", "Al", "Al", "N", "N", "N", "N", "N", "N", "N", "N", "Al", "Al", "Al", "Al", "Al", "Al", "Al", "Al", "N", "N", "N", "N", "N", "N", "N", "N", "Al", "Al", "Al", "Al", "Al", "Al", "Al", "Al", "N", "N", "N", "N", "N", "N", "N", "N", "Al", "Al", "Al", "Al", "Al", "Al", "Al", "Al", "N", "N", "N", "N", "N", "N", "N", "N", "Al", "Al", "Al", "Al", "Al", "Al", "Al", "Al", "N", "N", "N", "N", "N", "N", "N", "N", "Al", "Al", "Al", "Al", "Al", "Al", "Al", "Al", "N", "N", "N", "N", "N", "N", "N", "N", "Al", "Al", "Al", "Al", "Al", "Al", "Al", "Al", "Pt", "Pt", "Pt", "Pt", "Pt", "Pt", "Pt", "Pt", "Pt", "Ti", "Ti", "Ti", "Pt", "Pt", "Pt", "Pt", "Pt", "Pt", "Pt", "Pt", "Pt", "Pt", "Pt", "Pt", "Pt", "Pt", "Pt", "Pt", "Pt", "Pt", "Pt", "Pt", "Pt", "Pt", "Pt", "Pt", "Ti", "Ti", "Ti", "Pt", "Pt", "Pt", "Pt", "Pt", "Pt", "Pt", "Pt", "Pt", "Pt", "Pt", "Pt", "Pt", "Pt", "Pt"], "cartesian_positions_angstrom": [[-0.332, -3.359, -14.318], [0.709, -6.91, -14.384], [-2.849, -2.176, -14.323], [-3.079, -8.131, -14.286], [1.77, -10.544, -14.222], [-1.719, -5.767, -14.203], [-0.657, -9.397, -14.251], [-4.096, -4.556, -14.157], [-5.176, -0.97, -13.854], [-2.918, -0.31, -12.312], [-4.878, -2.955, -12.303], [1.283, -8.457, -12.248], [0.258, -5.235, -12.236], [-3.404, -6.141, -12.276], [-2.914, -10.038, -12.218], [-1.488, -7.957, -12.143], [-1.521, -2.471, -12.126], [-3.136, -5.444, -10.372], [-3.102, -0.035, -10.331], [-3.068, -10.682, -10.325], [-4.663, -2.702, -10.337], [1.549, -8.097, -10.156], [-0.003, -5.368, -10.157], [-1.541, -8.058, -10.066], [-1.545, -2.682, -10.08], [-3.106, -3.631, -9.728], [-4.656, -0.907, -9.71], [0.003, -8.995, -9.664], [-1.518, -0.877, -9.688], [-1.56, -6.257, -9.668], [1.519, -6.294, -9.643], [0.005, -3.593, -9.644], [-3.104, -8.926, -9.577], [-4.656, -0.902, -7.809], [-3.12, -3.606, -7.807], [-1.542, -0.871, -7.783], [0.0, -8.984, -7.754], [-1.56, -6.257, -7.756], [1.556, -6.287, -7.751], [0.014, -3.582, -7.752], [-3.105, -8.971, -7.712], [-1.558, -2.687, -7.211], [0.003, -10.763, -7.17], [-1.544, -8.06, -7.169], [-4.651, -2.694, -7.177], [0.0, -5.375, -7.166], [-3.111, -5.379, -7.157], [-6.203, -0.006, -7.156], [1.544, -8.078, -7.149], [-1.549, -8.065, -5.271], [-3.108, -5.376, -5.266], [-4.654, -2.686, -5.281], [1.551, -8.07, -5.26], [0.001, -5.378, -5.27], [-1.558, -2.688, -5.298], [-3.107, -0.005, -5.276], [0.006, -0.007, -5.268], [-3.103, -8.966, -4.679], [1.551, -6.275, -4.673], [-0.002, -3.583, -4.687], [-0.002, -8.968, -4.675], [-1.552, -6.274, -4.676], [-3.104, -3.584, -4.678], [-4.655, -0.9, -4.671], [-1.553, -0.902, -4.68], [-3.106, -8.966, -2.781], [1.553, -6.276, -2.781], [0.0, -3.586, -2.781], [0.0, -8.966, -2.781], [-1.553, -6.276, -2.781], [-3.106, -3.586, -2.781], [-4.659, -0.897, -2.781], [-1.553, -0.897, -2.781], [-1.553, -8.069, -2.193], [-3.106, -5.38, -2.193], [-4.659, -2.69, -2.193], [1.553, -8.069, -2.193], [0.0, -5.38, -2.193], [-1.553, -2.69, -2.193], [-3.106, 0.0, -2.193], [0.0, 0.0, -2.193], [-1.553, -8.069, -0.294], [-3.106, -5.38, -0.294], [-4.659, -2.69, -0.294], [1.553, -8.069, -0.294], [0.0, -5.38, -0.294], [-1.553, -2.69, -0.294], [-3.106, 0.0, -0.294], [0.0, 0.0, -0.294], [-3.106, -8.966, 0.294], [1.553, -6.276, 0.294], [0.0, -3.586, 0.294], [0.0, -8.966, 0.294], [-1.553, -6.276, 0.294], [-3.106, -3.586, 0.294], [-4.659, -0.897, 0.294], [-1.553, -0.897, 0.294], [-3.106, -8.966, 2.193], [1.553, -6.276, 2.193], [0.0, -3.586, 2.193], [0.0, -8.966, 2.193], [-1.553, -6.276, 2.193], [-3.106, -3.586, 2.193], [-4.659, -0.897, 2.193], [-1.553, -0.897, 2.193], [-1.553, -8.069, 2.781], [-3.106, -5.38, 2.781], [-4.659, -2.69, 2.781], [1.553, -8.069, 2.781], [0.0, -5.38, 2.781], [-1.553, -2.69, 2.781], [-3.106, 0.0, 2.781], [0.0, 0.0, 2.781], [-1.556, -8.065, 4.68], [-3.109, -5.376, 4.681], [-4.666, -2.684, 4.678], [1.548, -8.066, 4.682], [-0.003, -5.375, 4.679], [-1.56, -2.685, 4.682], [-3.114, 0.005, 4.678], [-0.006, 0.004, 4.682], [-3.109, -8.96, 5.27], [1.548, -6.272, 5.271], [-0.005, -3.582, 5.268], [-0.005, -8.964, 5.275], [-1.554, -6.273, 5.27], [-3.116, -3.582, 5.269], [-4.665, -0.893, 5.272], [-1.564, -0.89, 5.269], [-1.554, -6.27, 7.17], [-0.012, -3.579, 7.167], [-3.127, -3.578, 7.169], [-3.111, -8.955, 7.17], [-1.576, -0.884, 7.168], [1.546, -6.269, 7.173], [-4.673, -0.891, 7.174], [-0.008, -8.963, 7.179], [-1.569, -2.681, 7.742], [-3.107, -5.373, 7.75], [-0.018, 0.008, 7.751], [1.546, -8.062, 7.761], [-1.558, -8.06, 7.766], [-0.005, -5.367, 7.766], [-4.68, -2.679, 7.77], [-0.023, -10.752, 7.781], [-1.592, -2.67, 9.629], [-0.047, 0.016, 9.64], [-3.1, -5.358, 9.649], [-1.566, -8.057, 9.673], [1.547, -8.043, 9.664], [-0.007, -5.362, 9.674], [-4.704, -2.675, 9.686], [-0.047, -10.742, 9.703], [-1.572, -0.898, 10.275], [-3.12, -3.576, 10.254], [1.574, -6.256, 10.277], [-3.109, -8.964, 10.287], [-1.552, -6.263, 10.32], [0.0, -8.938, 10.325], [-0.066, -3.565, 10.332], [-4.735, -0.875, 10.349], [-0.127, -1.738, 12.496], [-1.536, -4.15, 12.547], [-2.919, -6.526, 12.584], [1.892, -8.95, 12.562], [-1.869, -10.11, 12.589], [-0.531, -7.73, 12.598], [0.863, -5.374, 12.595], [-2.583, -0.559, 12.623], [-3.93, -2.944, 12.616], [2.41, -10.694, 14.522], [1.341, -7.122, 14.558], [0.333, -3.519, 14.57], [-1.983, -2.317, 14.55], [-2.496, -8.332, 14.576], [-3.524, -4.753, 14.572], [-0.993, -5.885, 14.578], [0.043, -9.482, 14.585], [-4.563, -1.178, 14.577], [1.874, -8.913, 16.512], [-0.196, -1.729, 16.517], [0.833, -5.32, 16.516], [-2.591, -0.533, 16.576], [-1.563, -4.101, 16.58], [-0.524, -7.696, 16.587], [-1.942, -10.114, 16.586], [-4.019, -2.944, 16.585], [-2.985, -6.526, 16.585], [-0.012, -9.5, 18.633], [-2.088, -2.308, 18.63], [-1.059, -5.893, 18.634], [-4.537, -1.153, 18.631], [-3.515, -4.728, 18.626], [-2.471, -8.322, 18.631], [2.389, -10.696, 18.676], [0.301, -3.525, 18.672], [1.336, -7.119, 18.673], [-0.208, -1.724, 20.632], [0.809, -5.312, 20.622], [1.864, -8.912, 20.628], [-2.533, -0.516, 20.64], [-1.534, -4.069, 20.63], [-0.5, -7.686, 20.618], [-1.986, -10.135, 20.616], [-4.083, -2.956, 20.63], [-3.059, -6.531, 20.608], [2.398, -10.728, 22.623], [0.295, -3.506, 22.605], [1.331, -7.098, 22.578], [-2.103, -2.313, 22.662], [-1.09, -5.891, 22.576], [-0.027, -9.502, 22.609], [-4.54, -1.145, 22.601], [-3.523, -4.737, 22.616], [-2.486, -8.327, 22.589]]}}, {"contact_face": "(211)", "contact_strains_percent": [1.4, -2.1], "area_angstrom2": 50.1, "formula": "Al54N54Pt37Ti6", "electron_barrier_eV": 2.85, "hole_barrier_eV": 2.76, "interface_energy_J_per_m2": 2.05, "rough_electron_barrier_at_the_opposite_face_eV": 2.98, "k_mesh": [4, 4, 1], "largest_force_eV_per_angstrom": 0.029, "relaxation_settled": true, "thickest_mixed_layer_angstrom": 0.0, "contact_atoms": 43, "contact_atoms_over_3.6_angstrom_from_the_semiconductors": 30, "structure_from_the_learned_potential": {"lattice_angstrom": [[-3.106, -5.38, 0.0], [6.212, -5.38, 0.0], [1.749, 2.107, 36.144]], "species": ["Pt", "Pt", "Pt", "Pt", "Pt", "Pt", "Pt", "Pt", "Ti", "Pt", "Pt", "Pt", "Ti", "N", "N", "N", "N", "N", "N", "Al", "Al", "Al", "Al", "Al", "Al", "N", "N", "N", "N", "N", "N", "Al", "Al", "Al", "Al", "Al", "Al", "N", "N", "N", "N", "N", "N", "Al", "Al", "Al", "Al", "Al", "Al", "N", "N", "N", "N", "N", "N", "Al", "Al", "Al", "Al", "Al", "Al", "N", "N", "N", "N", "N", "N", "Al", "Al", "Al", "Al", "Al", "Al", "N", "N", "N", "N", "N", "N", "Al", "Al", "Al", "Al", "Al", "Al", "N", "N", "N", "N", "N", "N", "Al", "Al", "Al", "Al", "Al", "Al", "N", "N", "N", "N", "N", "N", "Al", "Al", "Al", "Al", "Al", "Al", "N", "N", "N", "N", "N", "N", "Al", "Al", "Al", "Al", "Al", "Al", "Pt", "Pt", "Pt", "Ti", "Pt", "Pt", "Pt", "Pt", "Pt", "Pt", "Pt", "Ti", "Pt", "Pt", "Pt", "Pt", "Pt", "Pt", "Pt", "Ti", "Pt", "Pt", "Pt", "Pt", "Pt", "Pt", "Pt", "Pt", "Ti", "Pt"], "cartesian_positions_angstrom": [[-0.509, -6.908, -14.939], [1.579, -8.709, -14.897], [-2.621, -5.102, -14.891], [2.141, -4.084, -14.04], [-0.013, -2.258, -13.954], [4.207, -5.893, -13.8], [1.73, -6.568, -13.176], [-0.426, -4.732, -13.133], [4.136, -8.209, -12.397], [2.149, -1.941, -12.297], [-2.897, -5.294, -12.262], [1.298, -8.906, -12.19], [1.625, -4.54, -11.489], [4.577, -8.038, -10.424], [1.572, -2.778, -10.307], [2.987, -5.334, -10.224], [0.144, -5.294, -10.213], [0.017, -0.038, -10.163], [1.543, -8.132, -10.152], [-1.476, -6.266, -9.79], [4.603, -6.246, -9.764], [-0.098, -3.505, -9.668], [3.099, -9.0, -9.664], [1.551, -6.369, -9.568], [3.142, -3.584, -9.532], [-1.523, -6.287, -7.842], [4.642, -6.278, -7.831], [-0.018, -3.549, -7.792], [3.118, -8.966, -7.77], [1.556, -6.304, -7.712], [3.099, -3.592, -7.692], [0.011, -0.02, -7.226], [-0.006, -5.369, -7.191], [4.646, -8.049, -7.164], [1.544, -2.668, -7.163], [3.111, -5.398, -7.148], [1.566, -8.09, -7.122], [1.557, -8.077, -5.25], [-0.004, -5.373, -5.29], [-1.554, -2.686, -5.278], [3.111, -5.387, -5.264], [1.546, -2.684, -5.275], [0.002, -0.008, -5.308], [3.101, -3.59, -4.675], [-1.554, -6.272, -4.68], [3.111, -8.976, -4.677], [1.55, -6.276, -4.676], [-0.003, -3.585, -4.676], [4.665, -6.276, -4.674], [3.106, -3.586, -2.781], [-1.553, -6.276, -2.781], [3.106, -8.966, -2.781], [1.553, -6.276, -2.781], [0.0, -3.586, -2.781], [4.659, -6.276, -2.781], [1.553, -8.069, -2.193], [0.0, -5.38, -2.193], [-1.553, -2.69, -2.193], [3.106, -5.38, -2.193], [1.553, -2.69, -2.193], [0.0, 0.0, -2.193], [1.553, -8.069, -0.294], [0.0, -5.38, -0.294], [-1.553, -2.69, -0.294], [3.106, -5.38, -0.294], [1.553, -2.69, -0.294], [0.0, 0.0, -0.294], [3.106, -3.586, 0.294], [-1.553, -6.276, 0.294], [3.106, -8.966, 0.294], [1.553, -6.276, 0.294], [0.0, -3.586, 0.294], [4.659, -6.276, 0.294], [3.106, -3.586, 2.193], [-1.553, -6.276, 2.193], [3.106, -8.966, 2.193], [1.553, -6.276, 2.193], [0.0, -3.586, 2.193], [4.659, -6.276, 2.193], [1.553, -8.069, 2.781], [0.0, -5.38, 2.781], [-1.553, -2.69, 2.781], [3.106, -5.38, 2.781], [1.553, -2.69, 2.781], [0.0, 0.0, 2.781], [1.553, -8.069, 4.695], [0.006, -5.38, 4.686], [-1.557, -2.69, 4.682], [3.098, -5.378, 4.688], [1.559, -2.695, 4.68], [-0.002, 0.003, 4.693], [3.108, -3.589, 5.277], [-1.547, -6.282, 5.25], [3.105, -8.96, 5.274], [1.553, -6.278, 5.28], [0.001, -3.582, 5.252], [4.648, -6.276, 5.256], [-1.542, -6.289, 7.144], [-0.001, -3.571, 7.152], [4.64, -6.273, 7.155], [3.109, -8.956, 7.206], [3.116, -3.592, 7.199], [1.549, -6.282, 7.214], [0.002, -0.028, 7.682], [-0.019, -5.356, 7.725], [1.553, -2.695, 7.754], [-1.533, -2.668, 7.748], [3.108, -5.382, 7.786], [1.548, -8.076, 7.78], [0.002, -0.058, 9.555], [-0.044, -5.303, 9.63], [1.554, -2.709, 9.657], [4.675, -8.026, 9.684], [3.078, -5.393, 9.72], [1.578, -8.099, 9.806], [3.182, -9.059, 10.088], [1.474, -6.231, 10.211], [-1.576, -6.299, 10.273], [4.69, -6.233, 10.346], [3.054, -3.609, 10.379], [-0.009, -3.527, 10.354], [0.036, -6.305, 12.304], [-2.112, -4.481, 12.32], [0.457, -1.78, 12.645], [1.97, -8.114, 12.513], [4.641, -5.292, 12.689], [2.64, -3.488, 12.832], [2.204, -5.925, 13.876], [4.214, -7.735, 13.897], [0.07, -4.122, 13.957], [1.678, -8.523, 14.904], [-0.481, -6.687, 14.943], [-2.515, -4.924, 14.927], [4.293, -5.653, 15.738], [0.165, -2.015, 15.738], [2.184, -3.85, 15.805], [3.772, -8.211, 16.655], [-0.426, -4.64, 16.664], [1.675, -6.396, 16.724], [-2.927, -5.391, 17.565], [-0.89, -7.164, 17.603], [1.133, -8.96, 17.649], [-0.327, -2.522, 18.5], [1.766, -4.296, 18.538], [3.802, -6.12, 18.572], [-0.87, -5.08, 19.365], [1.162, -6.918, 19.378], [3.231, -8.702, 19.418], [1.771, -2.249, 20.278], [3.826, -4.053, 20.339], [5.828, -5.803, 20.453]]}, "structure_relaxed_in_r2scan": {"lattice_angstrom": [[-3.106, -5.38, 0.0], [6.212, -5.38, 0.0], [1.778, 2.068, 36.132]], "species": ["Pt", "Pt", "Pt", "Pt", "Pt", "Pt", "Pt", "Pt", "Ti", "Pt", "Pt", "Pt", "Ti", "N", "N", "N", "N", "N", "N", "Al", "Al", "Al", "Al", "Al", "Al", "N", "N", "N", "N", "N", "N", "Al", "Al", "Al", "Al", "Al", "Al", "N", "N", "N", "N", "N", "N", "Al", "Al", "Al", "Al", "Al", "Al", "N", "N", "N", "N", "N", "N", "Al", "Al", "Al", "Al", "Al", "Al", "N", "N", "N", "N", "N", "N", "Al", "Al", "Al", "Al", "Al", "Al", "N", "N", "N", "N", "N", "N", "Al", "Al", "Al", "Al", "Al", "Al", "N", "N", "N", "N", "N", "N", "Al", "Al", "Al", "Al", "Al", "Al", "N", "N", "N", "N", "N", "N", "Al", "Al", "Al", "Al", "Al", "Al", "N", "N", "N", "N", "N", "N", "Al", "Al", "Al", "Al", "Al", "Al", "Pt", "Pt", "Pt", "Ti", "Pt", "Pt", "Pt", "Pt", "Pt", "Pt", "Pt", "Ti", "Pt", "Pt", "Pt", "Pt", "Pt", "Pt", "Pt", "Ti", "Pt", "Pt", "Pt", "Pt", "Pt", "Pt", "Pt", "Pt", "Ti", "Pt"], "cartesian_positions_angstrom": [[-0.478, -6.912, -14.932], [1.59, -8.701, -14.871], [-2.59, -5.076, -14.886], [2.161, -4.081, -14.049], [-0.01, -2.244, -13.946], [4.22, -5.897, -13.742], [1.735, -6.55, -13.139], [-0.382, -4.711, -13.091], [4.187, -8.208, -12.404], [2.144, -1.961, -12.325], [-2.887, -5.249, -12.269], [1.273, -8.904, -12.182], [1.663, -4.528, -11.531], [4.583, -8.041, -10.419], [1.583, -2.756, -10.29], [2.994, -5.344, -10.181], [0.143, -5.298, -10.172], [0.023, -0.032, -10.167], [1.535, -8.141, -10.133], [-1.469, -6.258, -9.784], [4.605, -6.242, -9.768], [-0.08, -3.51, -9.678], [3.096, -8.998, -9.67], [1.548, -6.368, -9.573], [3.135, -3.589, -9.521], [-1.527, -6.282, -7.822], [4.647, -6.278, -7.817], [-0.016, -3.544, -7.781], [3.12, -8.965, -7.759], [1.555, -6.307, -7.695], [3.093, -3.592, -7.671], [0.013, -0.018, -7.226], [-0.002, -5.366, -7.202], [4.649, -8.049, -7.166], [1.542, -2.664, -7.162], [3.11, -5.402, -7.154], [1.565, -8.091, -7.126], [1.558, -8.079, -5.242], [-0.002, -5.371, -5.285], [-1.554, -2.685, -5.27], [3.111, -5.388, -5.258], [1.547, -2.683, -5.265], [0.002, -0.007, -5.3], [3.101, -3.59, -4.681], [-1.553, -6.269, -4.686], [3.111, -8.976, -4.682], [1.55, -6.276, -4.684], [-0.002, -3.584, -4.681], [4.665, -6.275, -4.678], [3.106, -3.586, -2.781], [-1.553, -6.276, -2.781], [3.106, -8.966, -2.781], [1.553, -6.276, -2.781], [0.0, -3.586, -2.781], [4.659, -6.276, -2.781], [1.553, -8.069, -2.193], [0.0, -5.38, -2.193], [-1.553, -2.69, -2.193], [3.106, -5.38, -2.193], [1.553, -2.69, -2.193], [0.0, 0.0, -2.193], [1.553, -8.069, -0.294], [0.0, -5.38, -0.294], [-1.553, -2.69, -0.294], [3.106, -5.38, -0.294], [1.553, -2.69, -0.294], [0.0, 0.0, -0.294], [3.106, -3.586, 0.294], [-1.553, -6.276, 0.294], [3.106, -8.966, 0.294], [1.553, -6.276, 0.294], [0.0, -3.586, 0.294], [4.659, -6.276, 0.294], [3.106, -3.586, 2.193], [-1.553, -6.276, 2.193], [3.106, -8.966, 2.193], [1.553, -6.276, 2.193], [0.0, -3.586, 2.193], [4.659, -6.276, 2.193], [1.553, -8.069, 2.781], [0.0, -5.38, 2.781], [-1.553, -2.69, 2.781], [3.106, -5.38, 2.781], [1.553, -2.69, 2.781], [0.0, 0.0, 2.781], [1.552, -8.066, 4.688], [0.006, -5.376, 4.68], [-1.558, -2.687, 4.676], [3.096, -5.376, 4.684], [1.559, -2.691, 4.677], [-0.004, 0.006, 4.687], [3.109, -3.586, 5.283], [-1.547, -6.276, 5.254], [3.103, -8.955, 5.278], [1.549, -6.277, 5.289], [-0.001, -3.578, 5.257], [4.645, -6.273, 5.262], [-1.542, -6.277, 7.138], [-0.004, -3.563, 7.145], [4.633, -6.269, 7.153], [3.105, -8.95, 7.194], [3.117, -3.59, 7.195], [1.539, -6.281, 7.21], [-0.001, -0.021, 7.691], [-0.022, -5.344, 7.75], [1.553, -2.685, 7.753], [-1.538, -2.666, 7.762], [3.096, -5.381, 7.803], [1.548, -8.072, 7.806], [-0.008, -0.057, 9.544], [-0.046, -5.277, 9.638], [1.566, -2.69, 9.628], [4.663, -8.022, 9.678], [3.059, -5.397, 9.715], [1.58, -8.099, 9.81], [3.183, -9.067, 10.119], [1.448, -6.23, 10.259], [-1.575, -6.287, 10.297], [4.677, -6.228, 10.331], [3.043, -3.605, 10.373], [0.004, -3.486, 10.356], [0.03, -6.395, 12.359], [-2.123, -4.531, 12.341], [0.449, -1.864, 12.575], [1.969, -8.184, 12.576], [4.641, -5.376, 12.665], [2.615, -3.574, 12.804], [2.218, -5.965, 13.9], [4.242, -7.776, 13.911], [0.093, -4.171, 13.95], [1.707, -8.58, 14.927], [-0.421, -6.739, 15.01], [-2.455, -4.948, 15.012], [4.324, -5.696, 15.76], [0.202, -2.048, 15.719], [2.22, -3.891, 15.817], [3.816, -8.229, 16.679], [-0.384, -4.661, 16.69], [1.718, -6.417, 16.749], [-2.888, -5.437, 17.567], [-0.859, -7.194, 17.627], [1.163, -8.994, 17.657], [-0.3, -2.552, 18.525], [1.793, -4.332, 18.554], [3.832, -6.153, 18.601], [-0.835, -5.118, 19.391], [1.197, -6.967, 19.384], [3.258, -8.745, 19.428], [1.798, -2.286, 20.288], [3.865, -4.083, 20.343], [5.862, -5.818, 20.461]]}}], "notes_on_the_results": {"notes": ["the search could add or remove atoms at the chemical potentials given, as if from a reservoir, and the interface energy includes what that gained; had the two crystals been their only source, with pure elements left over, the same cells would give 2.34 J/m², or less if those elements reacted in turn"]}, "run_times": ["structure search with the learned potential PET-MAD, 2 runs (151 to 215 atoms): 631 to 788 s each on 16 vCPUs (Intel Xeon).", "r²SCAN relaxation in our DFT code, 2 runs (151 to 215 atoms): 136 to 258 s each on 16 vCPUs (AMD EPYC).", "r²SCAN single point in our DFT code (215 atoms): 4,925 s on 16 vCPUs (Intel Xeon).", "r²SCAN single point in our DFT code (151 atoms): 133 s on 16 vCPUs (AMD EPYC)."]}